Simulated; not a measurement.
{"formula": "Mn3Ni12Ga", "space_group": "P4/mmm", "property": "magnetocrystalline anisotropy and orbital moments", "method": {"name": "r²SCAN with spin–orbit coupling, in the projected form, by second variation, summed by tetrahedra", "program": "dft", "known_error": "On 20 ferromagnetic metals in our tests, given their measured structures and orders, it had the measured easy direction for 16 and the anisotropy constant within a factor of two for 10, but another order can reverse its sign. r²SCAN has no unique form for spins that can tilt. On 60 random magnets with small cells, in the DFT code but with smearing, older PAW data and coarser k-meshes, the spin–orbit part in its multicollinear form, which we trust less, differed from the projected form's by a median of 21%, and had the other sign for 6. In the projected form, second variation came within 10% of self-consistent runs for 56 of the 58 of those that had both."}, "notes": ["The anisotropy is for 0 K, and includes the dipolar energy. We haven't tested the orbital moments against measurements.", "An element's sites are numbered as they come in the structure.", "The remaining notes are on the crystal's structure and ground state.", "r²SCAN can give a metal moments that are too large, or that the real one lacks, and can choose the wrong order."], "structure": {"cell": {"a": 3.553, "c": 14.125}, "sites": [["Mn", "1a", 0, 0, 0], ["Mn", "2g", 0, 0, 0.2507], ["Ni", "1c", 0.5, 0.5, 0], ["Ni", "1d", 0.5, 0.5, 0.5], ["Ni", "2h", 0.5, 0.5, 0.2514], ["Ni", "4i", 0, 0.5, 0.1254], ["Ni", "4i", 0, 0.5, 0.3761], ["Ga", "1b", 0, 0, 0.5]], "relaxed_in": "r²SCAN", "starting_structure": "a calculated one from the Alexandria database"}, "values": {"anisotropy_constant_MJ_per_m3": -0.083, "anisotropy_energy_meV_per_magnetic_atom": -0.0066, "easy_plane_at_right_angles_to": "c", "direction_is_clear_of_the_k_point_error": true, "field_that_turns_it_out_of_the_plane_T": 0.18, "spin_magnetisation_T": 1.14, "orbital_moments_μB": {"spins along c": {"Mn1": 0.013, "Mn2": 0.013, "Ni1": 0.038, "Ni2": 0.016, "Ni3": 0.035, "Ni4": 0.038, "Ni5": 0.029}, "spins along a": {"Mn1": 0.012, "Mn2": 0.013, "Ni1": 0.039, "Ni2": 0.022, "Ni3": 0.036, "Ni4": 0.037, "Ni5": 0.025}}}, "ground_state": {"method": "r²SCAN", "program": "dft", "energy_above_hull_meV_per_atom": 0, "magnetic_order": "ferromagnetic"}, "notes_on_the_results": {"notes": ["Spin–orbit coupling is added to the collinear state by second variation. In r²SCAN the spin moments within atomic spheres are Mn1 3.54, Mn2 3.54, Ni1 0.77, Ni2 0.38, Ni3 0.72, Ni4 0.75, Ni5 0.53, Ga −0.04 μB. The magnetic atoms are taken to be those of Mn1, Mn2, Ni1, Ni3, Ni4 and Ni5.", "The spins lie in the plane at right angles to c. Along c they cost 0.0066 meV per magnetic atom more, so K = −0.083 MJ/m³, to within about 0.011 from the k-points and how they are summed.", "In meV per magnetic atom, the energy along a less that along c is made of +0.0017 from spin–orbit coupling in second variation with smearing, +0.0000 from removing the smearing and −0.0082 from the dipolar fields between the atoms (without a sample's shape). Half the change in each element's spin–orbit energy is Mn +0.0003, Ni +0.0012, Ga +0.0002. That splits what two elements cause together equally between them, and would add up to the first part if second order were exact.", "Orbital moments are means over a site's atoms, projected on orthogonalised (Löwdin) atomic orbitals, in second variation, and positive where parallel to the atom's spin.", "As a magnet it has no easy axis, and so no magnetic hardness.", "The dipolar part is summed over the spin density of the run without spin–orbit coupling. It leaves out each atom's field on itself, taking an atom to be all the points that lie nearest to it.", "In its projected form, r²SCAN sees the spin density only along the direction that is being tested, so a tilt of the spins away from that direction has no exchange field.", "The finest k-mesh has 2,904 points. The directions' energies are summed on it by tetrahedra, which have no smearing but converge more slowly with the k-mesh. The density, the spin and orbital moments and the elements' shares have a Gaussian smearing of 0.1 eV. The PAW data and the cutoff, of 528 eV, are the defaults of the DFT code."]}, "run_times": {"this_property": ["r²SCAN single point (16 atoms, 363 k-points, spin-polarised): 24 s on 8 vCPUs (Intel Xeon).", "NumPy and SciPy, dipolar sum over the spin density: 6 s on 8 vCPUs (Intel Xeon).", "r²SCAN single point with force-theorem magnetic anisotropy, continued from the converged state (16 atoms, 363 k-points, 2,904-point k-mesh for the non-self-consistent bands, spin-polarised): 5.2 min on 8 vCPUs (Intel Xeon).", "Together these used 46 vCPU-minutes."]}}